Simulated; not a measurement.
{"formula": "La12Si6Bi", "space_group": "Im-3", "property": "relaxed structure and formation energy", "method": {"name": "r²SCAN", "program": "dft", "known_error": "On alloys and other crystals with few anions or none in our tests, it missed measured formation enthalpies by 0.05 eV per atom and volumes by 1.5% on average. Its competing phases and elements may have used any of our builds. Put on one zero, their energies agreed within 0.13 meV per atom in nine of ten, but about one magnetic run in fifty ended in another state."}, "notes": ["A learned potential took the relaxation's first steps, and DFT finished it. No distortion of lower symmetry was looked for, except any that an order of spins or orbitals brings, so the crystal may be unstable against one.", "The values with spin–orbit coupling rest on a further run, with no atom moved and the spins started along c. All the others leave it out.", "The hull is built from a list of measured and predicted phases of these elements, in the same method. Most of those were relaxed by a learned potential and then loosely by DFT, which in a few left the potential's cell as it was.", "Without spin–orbit coupling, which lowers free atoms of Tl, Pb, Bi and Po, the cohesive energy is too high.", "The states at the Fermi level are averaged over about 0.1 eV.", "The formation energy is relative to double hcp La, diamond Si and rhombohedral Bi.", "Our list of phases has no other structure of this formula, so none was compared."], "caution": "Some of these results are doubtful; see the notes after them.", "structure": {"cell": {"a": 10.527}, "sites": [["La", "24g", 0, 0.1909, 0.2968], ["Si", "12e", 0.1112, 0, 0.5], ["Bi", "2a", 0, 0, 0]], "relaxed_in": "r²SCAN", "before_relaxation": {"source": "a calculated one from the Alexandria database", "space_group": "Im-3", "cell": {"a": 10.485}, "sites": [["La", "24g", 0, 0.1908, 0.297], ["Si", "12e", 0.1119, 0, 0.5], ["Bi", "2a", 0, 0, 0]]}}, "values": {"formation_energy_eV_per_atom": -0.654, "energy_above_hull_meV_per_atom": 65, "cohesive_energy_eV_per_atom": 4.73, "band_gap_eV": 0.0, "states_at_fermi_level_per_eV_per_atom": 0.85, "unenhanced_sommerfeld_coefficient_mJ_per_K2_per_mol_of_atoms": 2.01, "density_g_per_cm3": 5.82, "volume_Å3_per_atom": 30.7, "magnetic_order": "ferromagnetic", "kind_of_order_is_decided_in_this_method": false, "net_moment_μB_per_formula_unit": 2.79, "formation_energy_with_spin_orbit_eV_per_atom": -0.651, "band_gap_with_spin_orbit_eV": 0.0, "states_at_fermi_level_with_spin_orbit_per_eV_per_atom": 0.83, "dimensions_of_bonding": 3, "is_polar": false, "nearest_neighbours_Å": {"Si–Si": 2.34, "La–Si": 2.99, "La–Bi": 3.72}, "neighbours": {"La": "4 Si (1 at 2.99, 2 at 3.16 and 1 at 3.80 Å), 1 Bi at 3.72 Å and 9 La (4 at 3.88, 4 at 3.90 and 1 at 4.02 Å)", "Si": "1 Si at 2.34 Å and 8 La (2 at 2.99, 4 at 3.16 and 2 at 3.80 Å)", "Bi": "12 La at 3.72 Å [icosahedron]"}, "lowest_mixture_of_other_formulas": [{"formula": "La5Si3", "space_group": "I4/mcm", "share_of_atoms": 0.772, "formation_energy_eV_per_atom": -0.676, "structure_is_from": "the Materials Project"}, {"formula": "La5SiBi2", "space_group": "Pnma", "share_of_atoms": 0.21, "formation_energy_eV_per_atom": -0.937, "structure_is_by_analogy": true}, {"formula": "La", "share_of_atoms": 0.018}], "energy_above_that_mixture_meV_per_atom": 65}, "notes_on_the_results": {"notes": ["The magnetic order is undecided, since a rougher run with opposed spins, which are slight within the atomic spheres, ended near or below parallel spins and wasn't followed up. DFT often gives a metal weak moments that the real one lacks, so this one's may not be real."]}, "run_times": {"relaxation_and_ground_state": ["The learned potential PET-MAD, first guess at the structure, which DFT may not use (19 atoms): 17 s on 4 vCPUs (AMD EPYC).", "r²SCAN single point, 2 runs (19 atoms): 19 s (5×5×5 k-mesh, light settings) and 25 s (3×3×3 k-mesh, spin-polarised) on 4 vCPUs (AMD EPYC).", "r²SCAN single point, 11 runs: from 11 s (19 atoms, 6×6×6 k-mesh) to 2.1 min (19 atoms, 5×5×5 k-mesh, spin-polarised, light settings) on 16 vCPUs (AMD EPYC), summing to 8.4 min.", "r²SCAN relaxation, 2 runs (19 atoms, 4×4×4 k-mesh, 5 steps): 13 s and 24 s (spin-polarised) on 16 vCPUs (AMD EPYC).", "r²SCAN single point with band energies (19 atoms, 6×6×6 k-mesh, bands at 35 k-points, spin-polarised): 51 s on 16 vCPUs (AMD EPYC).", "r²SCAN single point with density of states (19 atoms, 32 k-points, 256-point k-mesh for the density of states, spin-polarised): 25 s on 16 vCPUs (AMD EPYC).", "r²SCAN+SOC single point with density of states (19 atoms, 32 k-points, 256-point k-mesh for the density of states): 2.2 min on 16 vCPUs (AMD EPYC).", "Together these used 3.4 vCPU-hours."]}}